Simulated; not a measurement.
{"formula": "MoSeS", "space_group": "R3m", "property": "Seebeck coefficient against doping and temperature", "of": {"carriers": "holes"}, "method": {"name": "Boltzmann equation at a constant relaxation time, on r²SCAN's bands with spin–orbit coupling and without rVV10", "program": "The DFT code and BoltzTraP2 26.3.1", "known_error": "In our tests on 18 doped crystals with gaps under 1 eV in r²SCAN, it missed 76 measured coefficients by 24 μV/K in the median, and nine in ten by under 100."}, "notes": ["BoltzTraP2 interpolated the bands from 353 k-points that symmetry leaves distinct, and misses further points near the edges by about 1 meV.", "Each mass is that of one parabolic band with as many holes and the same conductivity or Seebeck coefficient. Those are of the holes alone, and count the undoped crystal's own among them.", "The values without an axis are for grains of all orientations side by side.", "While one sign of carrier conducts, the coefficient depends on how the relaxation time changes with energy, and not on its length. The second set of values has scattering in proportion to the density of states, which in doped crystals missed measurements by more, nearly always falling short, and sometimes had the wrong sign.", "Doping only moves the Fermi level in the static crystal's bands, which is crude at 10²¹ per cm³. Phonon drag and polarons are left out, and whether the crystal can be so doped or so heated isn't calculated."], "caution": "Some of these results are doubtful; see the notes after them.", "values": {"net_doping_per_cm3": [1e+18, 1e+19, 1e+20, 1e+21], "seebeck_coefficient_microvolt_per_K": {"300 K": [470, 275, 107, 27], "600 K": [560, 363, 177, 55], "900 K": [338, 412, 226, 85]}, "seebeck_coefficient_with_scattering_by_density_of_states_microvolt_per_K": {"300 K": [420, 229, 76, 12], "600 K": [511, 315, 135, 19], "900 K": [502, 364, 176, 28]}, "seebeck_coefficient_by_axis_microvolt_per_K": {"a": {"300 K": [470, 275, 107, 26], "600 K": [560, 364, 177, 57], "900 K": [353, 414, 228, 91]}, "c": {"300 K": [468, 274, 106, 27], "600 K": [558, 362, 176, 50], "900 K": [299, 408, 222, 67]}}, "conductivity_over_relaxation_time_1e18_per_ohm_m_s": {"300 K": [0.034, 0.34, 3.3, 30], "600 K": [0.033, 0.33, 3.3, 29], "900 K": [0.05, 0.33, 3.2, 29]}, "conductivity_over_relaxation_time_by_axis_1e18_per_ohm_m_s": {"a": {"300 K": [0.037, 0.37, 3.7, 33], "600 K": [0.037, 0.37, 3.6, 33], "900 K": [0.055, 0.36, 3.5, 32]}, "c": {"300 K": [0.027, 0.27, 2.6, 23], "600 K": [0.026, 0.26, 2.6, 23], "900 K": [0.04, 0.25, 2.5, 21]}}, "undoped_seebeck_coefficient_microvolt_per_K": {"600 K": -116, "900 K": -64}, "undoped_seebeck_coefficient_with_scattering_by_density_of_states_microvolt_per_K": {"600 K": 590, "900 K": 445}, "undoped_seebeck_coefficient_by_axis_microvolt_per_K": {"a": {"600 K": -85, "900 K": -39}, "c": {"600 K": -193, "900 K": -126}}, "undoped_conductivity_over_relaxation_time_1e18_per_ohm_m_s": {"600 K": 0.00095, "900 K": 0.038}, "undoped_conductivity_over_relaxation_time_by_axis_1e18_per_ohm_m_s": {"a": {"600 K": 0.001, "900 K": 0.041}, "c": {"600 K": 0.00082, "900 K": 0.032}}, "undoped_carriers_of_each_sign_per_cm3": {"600 K": 1.4e+16, "900 K": 6e+17}, "fermi_level_below_the_valence_band_top_eV": {"300 K": [-0.08, -0.01, 0.09, 0.41], "600 K": [-0.21, -0.08, 0.06, 0.4], "900 K": [-0.34, -0.18, 0.02, 0.38]}, "conductivity_mass_in_electron_masses": {"300 K": [0.83, 0.83, 0.85, 0.95], "600 K": [0.85, 0.85, 0.86, 0.96], "900 K": [0.87, 0.87, 0.88, 0.99]}, "seebeck_mass_in_electron_masses": {"300 K": [0.83, 0.83, 0.84, 0.89], "600 K": [0.84, 0.84, 0.84, 0.94], "900 K": [0.85, 0.86, 0.86, 0.99]}, "highest_power_factor_over_relaxation_time_1e10_W_per_m_K2_s": {"300 K": 3.9, "600 K": 11, "900 K": 21}, "doping_at_that_power_factor_per_cm3": {"300 K": 7e+19, "600 K": 2e+20, "900 K": 1e+21}, "seebeck_coefficient_at_that_power_factor_microvolt_per_K": {"300 K": 130, "600 K": 132, "900 K": 85}, "with_a_coefficient_of_at_least_100_microvolt_per_K": {"highest_power_factor_over_relaxation_time_1e10_W_per_m_K2_s": {"900 K": 20}, "doping_at_that_power_factor_per_cm3": {"900 K": 5e+20}, "seebeck_coefficient_at_that_power_factor_microvolt_per_K": {"900 K": 116}}, "gap_of_these_bands_eV": 0.94}, "structure": {"cell": {"a": 3.241, "c": 19.07}, "sites": [["Mo", "3a", 0, 0, 0], ["Se", "3a", 0, 0, 0.2447], ["S", "3a", 0, 0, 0.4131]], "relaxed_in": "r²SCAN+rVV10", "starting_structure": "a calculated one from the Open Quantum Materials Database"}, "ground_state": {"method": "r²SCAN+rVV10", "program": "dft", "energy_above_hull_meV_per_atom": 7, "magnetic_order": "none"}, "notes_on_the_results": {"notes": ["The undoped crystal's own electrons and holes change the coefficient by 10 μV/K or more up to 10¹⁸ per cm³ at 900 K, and the second set's often at heavier doping and lower temperature too. Those values hang on the gap, and on giving electrons and holes the same relaxation time. r²SCAN usually makes a gap too narrow. HSE06 gives these bands a gap of 1.34 eV.", "The bands have a gap of 0.94 eV, against a gap of 0.96 eV without spin–orbit coupling.", "Within 0.3 eV of their top, the valence bands have maxima at the zone-boundary point k = (0, 0, 1.5) (one valley). Here k is in the reciprocal axes of the conventional cell. Valleys with a barrier of under 15 meV between them count as one.", "The undoped values hang on the gap, and the coefficient above all on the assumption that electrons and holes have the same relaxation time. At 600 and 900 K the two sets disagree even in its sign, so the bands alone don't settle it. At 600 K they hold only for a perfect crystal, since a real one's defects can outnumber so few carriers. At 300 K the gap is too wide for the sums to give them.", "The highest power factor is sought among the dopings of 10¹⁷ to 10²¹ per cm³ that give the coefficient the carriers' own sign, and leave the Fermi level within 0.5 eV of the gap. At 900 K it is still rising at one of those limits. At 900 K its coefficient is under 100 μV/K in size, so the carriers' own conduction of heat would leave a poor thermoelectric.", "The remaining notes are on the crystal's structure and ground state.", "At its size, the gap in r²SCAN+rVV10 is typically 20 to 40% too narrow, by our tests, and can be under half the real one."]}, "run_times": {"this_property": ["r²SCAN single point, 2 runs (3 atoms): 3 s (196 k-points) and 4 s (722 k-points) on 4 vCPUs (AMD EPYC).", "r²SCAN single point with band energies, 2 runs (3 atoms, 196 k-points): 4 s (bands at 37 k-points) and 6 s (bands at 151 k-points) on 4 vCPUs (AMD EPYC).", "r²SCAN+SOC single point with band energies, 3 runs (3 atoms, 196 k-points): from 11 s (bands at 80 k-points) to 22 s (bands at 198 k-points) on 4 vCPUs (AMD EPYC), summing to 49 s.", "BoltzTraP2, band interpolation and Boltzmann transport (3 atoms, 6 bands, 353 irreducible k-points): 9 s on 4 vCPUs (AMD EPYC).", "BoltzTraP2, band interpolation and search for valleys (3 atoms, 6 bands, 353 irreducible k-points): 7 s on 4 vCPUs (AMD EPYC).", "Together these used 5.5 vCPU-minutes."]}}